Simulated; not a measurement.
{"formula": "SrPb2I6", "space_group": "C2/m", "property": "electric field gradients and quadrupole couplings", "method": {"name": "r²SCAN+rVV10", "program": "dft", "known_error": "In our tests on 74 crystals, 83 quadrupole couplings of various elements lay typically 10% from the measured ones, and within 25% four times in five, though small ones can be far off."}, "notes": ["The gradients are for atoms at rest. Vzz is the tensor's principal value of largest size. A coupling is the size of eQVzz/h, for the isotope's tabulated quadrupole moment Q (Stone, IAEA, INDC(NDS)-0833, 2021). A site's number counts its element's sites in the structure's order.", "Spin–orbit coupling is left out, which can move the gradients at and beside Pb and I. In our tests it moved some heavy elements' by next to nothing, and Bi's in Bi₂Se₃ by over half.", "We haven't compared a gradient at Pb with measurement, so the known error doesn't cover it.", "The remaining notes are on the crystal's structure and ground state.", "Without spin–orbit coupling, the gap in r²SCAN+rVV10 of a halide of Tl or Pb is typically about 10% too narrow.", "With spin–orbit coupling a gap in r²SCAN+rVV10 is usually too narrow, so it needn't be nearer the real one than the gap without."], "structure": {"cell": {"a": 19.399, "b": 4.63, "c": 8.84, "beta": 99.12}, "sites": [["Sr", "2a", 0, 0, 0], ["Pb", "4i", 0.3324, 0, 0.6629], ["I", "4i", 0.171, 0, 0.0819], ["I", "4i", 0.1636, 0, 0.5928], ["I", "4i", 0.501, 0, 0.7398]], "relaxed_in": "r²SCAN+rVV10", "starting_structure": "a calculated one from the Alexandria database"}, "values": {"sites": {"Sr": {"Vzz_1e21_V_per_m2": 0.88, "asymmetry": 0.33, "isotope": "87Sr", "quadrupole_coupling_size_MHz": 6.49, "highest_NQR_line_MHz": 1.07}, "Pb": {"Vzz_1e21_V_per_m2": 1.85, "asymmetry": 0.05}, "I1": {"Vzz_1e21_V_per_m2": -12.3, "asymmetry": 0.12, "Vzz_axis": "towards a neighbouring Sr", "isotope": "127I", "quadrupole_coupling_size_MHz": 204, "highest_NQR_line_MHz": 61.1}, "I2": {"Vzz_1e21_V_per_m2": -1.25, "asymmetry": 0.22, "Vzz_axis": "at 50° to its shortest bond (to Pb)", "isotope": "127I", "quadrupole_coupling_size_MHz": 20.9, "highest_NQR_line_MHz": 6.2}, "I3": {"Vzz_1e21_V_per_m2": 12.4, "asymmetry": 0.01, "Vzz_axis": "towards a neighbouring Pb", "isotope": "127I", "quadrupole_coupling_size_MHz": 206, "highest_NQR_line_MHz": 61.7}}}, "ground_state": {"method": "r²SCAN+rVV10", "program": "dft", "energy_above_hull_meV_per_atom": 6, "magnetic_order": "none"}, "notes_on_the_results": {"notes": ["By Löwdin's projections, I1's p orbital along the axis of Vzz holds 1.84 electrons, and the two across it 1.73 each on average; I2's p orbital along the axis of Vzz holds 1.75 electrons, and the two across it 1.75 each on average; I3's p orbital along the axis of Vzz holds 1.70 electrons, and the two across it 1.81 each on average. These counts move charge from anions to cations, so they compare only between sites with like neighbours, and to about 0.03 electron. In our tests an imbalance of under 0.2 electron followed the gradient poorly."]}, "run_times": {"this_property": ["r²SCAN+rVV10 single point with electric field gradients (9 atoms, 120 k-points): 20 s on 16 vCPUs (Intel Xeon).", "r²SCAN+rVV10 single point (9 atoms, 120 k-points): 20 s on 16 vCPUs (Intel Xeon).", "Together these used 11 vCPU-minutes."]}}